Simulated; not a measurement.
{"formula": "Ag4SO4", "space_group": "I-42m", "property": "band gap", "method": {"name": "HSE06, without phonons or spin–orbit coupling", "program": "dft", "known_error": "In our tests HSE06 closed several narrow gaps, of up to 0.3 eV, and an optical one of 0.75 eV. A zero can also be false where the real crystal has a lower symmetry."}, "notes": ["The calculation keeps the crystal's symmetry, so it could miss a gap that needs orbitals or charges to order, or atoms to pair.", "The remaining notes are on the crystal's structure and ground state.", "r²SCAN puts Cu's and Ag's filled d levels too high, so such a compound's gap is typically 0.8 to 1.5 eV too narrow, and can close."], "values": {"band_gap_eV": 0.0}, "structure": {"cell": {"a": 8.195, "c": 4.136}, "sites": [["Ag", "8f", 0.334, 0, 0], ["S", "2b", 0, 0, 0.5], ["O", "8i", 0.1064, 0.1064, 0.2992]], "relaxed_in": "r²SCAN", "starting_structure": "a calculated one, made by putting other elements into a structure from the Materials Project or the Crystallography Open Database and relaxing it with the learned potential PET-OMat"}, "ground_state": {"method": "r²SCAN", "program": "dft", "energy_above_hull_meV_per_atom": 78, "band_gap_eV": 0.0, "magnetic_order": "none"}, "notes_on_the_results": {"notes": ["The bands touch, cross or nearly do, so any gap is under 0.05 eV.", "The band edges aren't followed once the gap has closed, so how far the bands overlap or have crossed is unknown."]}, "run_times": {"this_property": ["HSE06 single point with band energies (9 atoms, 192 k-points, bands at 5 k-points): 1.9 min on 16 vCPUs (AMD EPYC).", "HSE06 single point (9 atoms, 192 k-points): 42 s on 16 vCPUs (AMD EPYC).", "Together these used 42 vCPU-minutes."]}}